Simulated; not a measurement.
{"formula": "Sr2MgH6", "space_group": "P-3m1", "property": "point defect", "of": {"defect": "Cr on Mg's site"}, "method": {"name": "HSE06 supercell at one k-point, with the atoms held where r²SCAN left them after a search in PBEsol, and corrected for its size", "program": "VASP 6.6.1, with our DFT code for the band gap and the permittivities, and pydefect 0.10.1 for the correction", "known_error": "Twelve levels of V to Ni in five semiconductors, none an oxide or halide, lay 0.2 eV too near the valence band on average and up to 0.75."}, "notes": ["Charges from +4 to −2 were calculated, in a supercell of 54 atoms whose images lie 9.5 Å apart. There, at one mean-value k-point, away from Γ, VASP relaxed 42 defect structures with PBEsol, and then, with r²SCAN, the best at each charge that the defect held. A relaxation stops, often at its first step in the second functional, once it is predicted to gain under 4 meV more in the first or 8 meV in the second, and that gain is counted. One that runs out of steps may have up to 50 meV left. The size correction (after Kumagai and Oba) uses a static permittivity of 11.9 to 17.2 by axis.", "Where Cr has a partly filled d or f shell, its levels are less sure, since its structures and spins come from semilocal functionals, and a hybrid too can misplace such a shell.", "Only the nearest neighbours are listed, so longer bonds may be left out.", "The remaining notes are on the crystal's structure and ground state.", "The gap in r²SCAN is typically 20 to 30% too narrow, by our tests."], "caution": "Some of these results are doubtful; see the notes after them.", "values": {"host_band_gap_eV": 3.72, "stable_charges": [4, 1, 0, -1], "transition_levels": [{"charges": "+4/+1", "above_valence_band_eV": 0.98, "below_conduction_band_eV": 2.74}, {"charges": "+1/0", "above_valence_band_eV": 2.48, "below_conduction_band_eV": 1.24}, {"charges": "0/-1", "above_valence_band_eV": 3.25, "below_conduction_band_eV": 0.47}]}, "structure": {"cell": {"a": 5.471, "c": 4.187}, "sites": [["Sr", "2d", "1/3", "2/3", 0.2636], ["Mg", "1a", 0, 0, 0], ["H", "6i", 0.1767, 0.8233, 0.7652]], "relaxed_in": "r²SCAN", "starting_structure": "a calculated one from the Materials Project"}, "ground_state": {"method": "r²SCAN", "program": "our DFT code", "energy_above_hull_meV_per_atom": 5, "magnetic_order": "none"}, "notes_on_the_results": {"notes": ["VASP then ran HSE06 on six of the defect's structures and on the perfect cell, with the atoms held. Those are the states that were stable in r²SCAN or might become so, with any other spin that lay lowest in PBEsol but that neither of the two could hold, and the hybrid hasn't tested any other charge. The valence-band top is the perfect cell's highest level, moved by r²SCAN's step from its k-point to the true top, and the gap of 3.7 eV is HSE06's by our DFT code.", "As the Fermi level rises through the gap, the defect's charge goes from +4 to +1, then 0, then −1. (+4/+1) lies 0.98 eV above the valence-band top and 2.74 eV below the conduction-band bottom. It takes more than one electron at once (negative U), and there the charge +3 lies 0.35 eV higher and +2 lies 0.79 eV higher. (+1/0) lies 2.48 eV above the valence-band top and 1.24 eV below the conduction-band bottom. (0/−1) lies 3.25 eV above the valence-band top and 0.47 eV below the conduction-band bottom.", "Counting from the valence-band top, the study from r²SCAN's energies, in the same gap, has (+4/+1) at 1.12 eV; (+1/0) at 2.68 eV; (0/−1) at 3.25 eV.", "At a charge of +4, it has 9 H at 1.58 to 1.66 Å, where Mg had 6 H at 1.94 Å, and lies 1.2 Å off the site, and 6 H atoms have moved 0.9 to 1.2 Å towards the defect's site. At a charge of +1, with three unpaired electrons and 95% of the atoms' spin on one Cr, it has 6 H at 1.74 Å, where Mg had 6 H at 1.94 Å. At a charge of 0, with four unpaired electrons and 94% of the atoms' spin on one Cr, it has 6 H at 1.78 to 1.92 Å, where Mg had 6 H at 1.94 Å. At a charge of −1, with five unpaired electrons and 92% of the atoms' spin on one Cr, it has 6 H at 1.95 Å, where Mg had 6 H at 1.94 Å.", "In r²SCAN another spin lay about as low at a charge of 0. The hybrid may not have been run with that spin, so such a charge may be more stable than it seems here.", "HSE06 often makes so wide a gap too narrow, by a few tenths of an eV or, in the widest, by over 2 eV, so levels may lie further from one edge or both than is given, and one just inside the true gap may be missed."]}, "run_times": {"this_property": ["Our DFT code, r²SCAN single point (9 atoms, 150 k-points): 7 s on 4 vCPUs (Intel Xeon).", "Our DFT code, HSE06 single point with band energies (9 atoms, 60 k-points, bands at 2 k-points): 7 s on 16 vCPUs (Intel Xeon).", "Our DFT code, r²SCAN single point with band energies (9 atoms, 189 k-points, bands at 4 k-points): 6 s on 4 vCPUs (Intel Xeon).", "Our DFT code, r²SCAN DFPT Γ-point phonons, permittivity and Born charges with their ground state (9 atoms, 150 k-points, further k-points of its own for the field's response): 10 s on 16 vCPUs (AMD EPYC).", "pydefect, finite-size charge corrections, 48 runs: 1 to 3 s each on 4 vCPUs, summing to 81 s.", "Its runs, timed or not, include those on the perfect crystal, and the semilocal search for the defect's structures."]}}